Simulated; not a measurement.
{"series": "Core levels after a step on several surfaces: first SiMe₂(NMe₂)₂ binds at X–H and loses NMe₂ as HNMe₂; and in this step the grafted group loses NMe₂ as HNMe₂ to another X–H", "what_changes": "the surface", "about": "These values are gathered from the members' own records, and the series may have further members that aren't given here. A pair of members is compared in the methods that have both. The methods disagree on it if two put it in opposite orders, each by more than any stated margin, and it's otherwise too close to tell if one is within that margin. Signs are counted likewise. A percentage is null where the mean size is within the margin. Agreement between methods doesn't show that they're right.", "quantities": [{"quantity": "Si 2p3/2 binding energy from the clean face's vacuum level, in eV", "methods_and_checks": ["Plane-wave PAW DFT in VASP 6.6.1, as the difference of total energies with and without a core hole, corrected on a surface for the hole's periodic images. Each functional takes the same structure, which r²SCAN+rVV10 in our DFT code relaxed, mostly from a learned potential's proposal. Each element's binding energies are tied to one measured line, so the functionals' agreement on their size shows little, and it's their changes between members that test them. The runs have a frozen core, and on our test molecules r²SCAN's 2p shifts of Al, Si, P and S were on average 6 to 7% larger than all-electron PySCF's, by up to 0.6 eV, and some metals' were off by as large a share or more. A small shift whose initial- and final-state parts nearly cancel can be off by a larger one. A member with unlike atoms of an element gives the sort that its note names. Unless the quantity names an element, that atom can be of another element from one member to the next, as the one that binds comes first. Outside metals each face has its own zero, its vacuum level, so a change of binding energy between faces includes that of their potentials, and spectra wouldn't show it as it stands. Members can differ in their site and coverage, and their own records have the known errors."], "members": [{"member": "amorphous InGaZnO₄ with 6.9 OH per nm²", "note": "2p3/2 of Si in C2H6Si, bonded to 2 C, and to 2 O of the surface; its own record has a doubt; its sort is unchecked against measurements", "r²SCAN": 105.56, "HSE06": 105.61, "PBEsol": 105.45}, {"member": "amorphous SiO₂ with 4.1 OH per nm²", "note": "2p3/2 of Si in C2H6Si, bonded to 2 C, and to 2 O of the surface; its sort is unchecked against measurements", "r²SCAN": 107.66, "HSE06": 107.7, "PBEsol": 107.54}, {"member": "hydroxylated α-Al₂O₃(0001), with 15.3 bridging OH per nm²", "note": "2p3/2 of Si in C2H6Si, bonded to 2 C, and to 2 O of the surface; its sort is unchecked against measurements", "r²SCAN": 105.19, "HSE06": 105.2, "PBEsol": 105.1}], "agreement": {"margin": 0.1, "all methods": {"on_each_member's_sign": {"agree": 3, "disagree": 0}, "on_each_pair's_order": {"agree": 3, "disagree": 0}}, "HSE06 against r²SCAN": {"on_each_member's_sign": {"agree": 3, "disagree": 0}, "on_each_pair's_order": {"agree": 3, "disagree": 0}, "mean_difference": 0.0333, "mean_absolute_difference_as_percent_of_the_mean_size": 0.0, "mean_absolute_difference_in_changes_between_members_as_percent_of_their_mean_size": 1.6}, "PBEsol against r²SCAN": {"on_each_member's_sign": {"agree": 3, "disagree": 0}, "on_each_pair's_order": {"agree": 3, "disagree": 0}, "mean_difference": -0.107, "mean_absolute_difference_as_percent_of_the_mean_size": 0.1, "mean_absolute_difference_in_changes_between_members_as_percent_of_their_mean_size": 1.2}}}, {"quantity": "C 1s binding energy from the clean face's vacuum level, in eV", "methods_and_checks": ["Plane-wave PAW DFT in VASP 6.6.1, as the difference of total energies with and without a core hole, corrected on a surface for the hole's periodic images. Each functional takes the same structure, which r²SCAN+rVV10 in our DFT code relaxed, mostly from a learned potential's proposal. Each element's binding energies are tied to one measured line, so the functionals' agreement on their size shows little, and it's their changes between members that test them. The runs have a frozen core, and on our test molecules r²SCAN's 2p shifts of Al, Si, P and S were on average 6 to 7% larger than all-electron PySCF's, by up to 0.6 eV, and some metals' were off by as large a share or more. A small shift whose initial- and final-state parts nearly cancel can be off by a larger one. A member with unlike atoms of an element gives the sort that its note names. Unless the quantity names an element, that atom can be of another element from one member to the next, as the one that binds comes first. Outside metals each face has its own zero, its vacuum level, so a change of binding energy between faces includes that of their potentials, and spectra wouldn't show it as it stands. Members can differ in their site and coverage, and their own records have the known errors."], "members": [{"member": "amorphous InGaZnO₄ with 6.9 OH per nm²", "note": "1s of C in C2H6Si, bonded to 3 H and Si; the mean of 1 at 288.78 and 1 at 288.76 in r²SCAN; its own record has a doubt; its sort is unchecked against measurements", "r²SCAN": 288.77, "HSE06": 288.83, "PBEsol": 288.77}, {"member": "amorphous SiO₂ with 4.1 OH per nm²", "note": "1s of C in C2H6Si, bonded to 3 H and Si; its sort is unchecked against measurements", "r²SCAN": 290.11, "HSE06": 290.15, "PBEsol": 290.12}, {"member": "hydroxylated α-Al₂O₃(0001), with 15.3 bridging OH per nm²", "note": "1s of C in C2H6Si, bonded to 3 H and Si; its sort is unchecked against measurements", "r²SCAN": 288.13, "HSE06": 288.15, "PBEsol": 288.17}], "agreement": {"margin": 0.1, "all methods": {"on_each_member's_sign": {"agree": 3, "disagree": 0}, "on_each_pair's_order": {"agree": 3, "disagree": 0}}, "HSE06 against r²SCAN": {"on_each_member's_sign": {"agree": 3, "disagree": 0}, "on_each_pair's_order": {"agree": 3, "disagree": 0}, "mean_difference": 0.04, "mean_absolute_difference_as_percent_of_the_mean_size": 0.0, "mean_absolute_difference_in_changes_between_members_as_percent_of_their_mean_size": 2.0}, "PBEsol against r²SCAN": {"on_each_member's_sign": {"agree": 3, "disagree": 0}, "on_each_pair's_order": {"agree": 3, "disagree": 0}, "mean_difference": 0.0167, "mean_absolute_difference_as_percent_of_the_mean_size": 0.0, "mean_absolute_difference_in_changes_between_members_as_percent_of_their_mean_size": 2.0}}}, {"quantity": "shift from the substrate's own line, of a surface atom that the species has changed, in eV", "methods_and_checks": ["Plane-wave PAW DFT in VASP 6.6.1, as the difference of total energies with and without a core hole, corrected on a surface for the hole's periodic images. Each functional takes the same structure, which r²SCAN+rVV10 in our DFT code relaxed, mostly from a learned potential's proposal. Each element's binding energies are tied to one measured line, so the functionals' agreement on their size shows little, and it's their changes between members that test them. The runs have a frozen core, and on our test molecules r²SCAN's 2p shifts of Al, Si, P and S were on average 6 to 7% larger than all-electron PySCF's, by up to 0.6 eV, and some metals' were off by as large a share or more. A small shift whose initial- and final-state parts nearly cancel can be off by a larger one. A member with unlike atoms of an element gives the sort that its note names. Unless the quantity names an element, that atom can be of another element from one member to the next, as the one that binds comes first. Outside metals each face has its own zero, its vacuum level, so a change of binding energy between faces includes that of their potentials, and spectra wouldn't show it as it stands. Members can differ in their site and coverage, and their own records have the known errors."], "members": [{"member": "amorphous InGaZnO₄ with 6.9 OH per nm²", "note": "1s of surface O bonded to Ga, and to Si of the species; its own record has a doubt; its sort is unchecked against measurements", "r²SCAN": 0.85, "HSE06": 0.86, "PBEsol": 0.79}, {"member": "amorphous SiO₂ with 4.1 OH per nm²", "note": "1s of surface O bonded to Si, and to Si of the species; its sort is unchecked against measurements", "r²SCAN": -0.22, "HSE06": -0.21, "PBEsol": -0.19}, {"member": "hydroxylated α-Al₂O₃(0001), with 15.3 bridging OH per nm²", "note": "1s of surface O bonded to 2 Al, and to Si of the species; its sort is unchecked against measurements", "r²SCAN": 0.48, "HSE06": 0.47, "PBEsol": 0.45}], "agreement": {"margin": 0.1, "all methods": {"on_each_member's_sign": {"agree": 3, "disagree": 0}, "on_each_pair's_order": {"agree": 3, "disagree": 0}}, "HSE06 against r²SCAN": {"on_each_member's_sign": {"agree": 3, "disagree": 0}, "on_each_pair's_order": {"agree": 3, "disagree": 0}, "mean_difference": 0.00333, "mean_absolute_difference_as_percent_of_the_mean_size": 1.9, "mean_absolute_difference_in_changes_between_members_as_percent_of_their_mean_size": 1.9}, "PBEsol against r²SCAN": {"on_each_member's_sign": {"agree": 3, "disagree": 0}, "on_each_pair's_order": {"agree": 3, "disagree": 0}, "mean_difference": -0.02, "mean_absolute_difference_as_percent_of_the_mean_size": 7.7, "mean_absolute_difference_in_changes_between_members_as_percent_of_their_mean_size": 8.4}}}]}